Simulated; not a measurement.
{"property": "formation energy and charge levels of a defect in a 2D semiconductor or insulator", "host": "monolayer WSSe (Janus 2H)", "formula": "WSSe", "defect": "Te on a site of S", "symbol": "Te_S", "series": ["Atoms on a site of S, in monolayer WSSe, with what is put in changing", "Monolayers with Te on the site of an anion, with the host changing"], "method": "Plane-wave PAW DFT in our DFT code, on a free-standing monolayer that repeats only in its plane, with no symmetry and no vibrations. r²SCAN+rVV10 made 59 rough relaxations in a cell of 48 sites at one k-point, from different sites, remade bonds, random moves and net spins, and from the lowest neutral shapes among 120 relaxations in the learned potential PET-MAD and in another. r²SCAN+rVV10 relaxed the lowest few at each charge in the main cell of 108 sites at Γ, and HSE06, which has no dispersion here, relaxed the lowest few of those, and each charge's shape at the next. r²SCAN+rVV10 also tried HSE06's lowest. rev-vdW-DF2 relaxed only r²SCAN+rVV10's lowest, or failing that HSE06's. Each of these three functionals has its own lattice, which is held. Forces were brought under 0.025 eV/Å. The charges from −2 to +2 were tried. The screened hybrid is a single point on HSE06's structure. It is r²SCAN with a share of exact exchange that follows the sheet's calculated screening, from 7% at short range to 100% at long range. Spin–orbit coupling is only in the values that name it, which are single points with any moment along the normal. Each listed charge's lowest state in the main cell was tested by our DFT code's search for lower electronic states. A charged cell is corrected to a lone defect by our own form of the dielectric-slab correction (after Komsa and others, Phys. Rev. X 4, 031044), with r²SCAN+rVV10's static polarisabilities and the far atoms' potentials.", "lab_check_and_known_error": "This kind missed its lab check for levels, sites and ionisation energies, and passed it for the type of doping. The levels were measured by tunnelling in Mo and W dichalcogenides on substrates, while these sheets are free, and are themselves uncertain by 0.1 to 0.35 eV. With spin–orbit shifts added, HSE06's one-electron levels missed 21 measured depths by 0.30 eV on average (14% of the gap, against a mark of 10%), mostly by being shallower, and ordered 87% of clearly different pairs rightly. Its charge transition levels missed 12 by 0.29 eV (15%), the screened hybrid's by 0.27 (14%), and both ordered only 55% rightly. HSE06 had the measured type of doping in 24 of 26 cases, and the site, shape or spin in 10 of 14, some of them measured on thicker crystals, and two hosts' ionisation energies missed by 3% on average. Before doubtful measurements were set aside those were 25 of 29, 10 of 15 and, for three hosts, 6%. No formation energy was checked against a measurement. In r²SCAN+rVV10, and mostly in Mo and W dichalcogenides, a cell about twice as large moved formation energies and levels by 0.02 eV on average (under 1% of the mean energy or gap), though a shallow carrier's can move by 0.2. In that functional VASP repeated 49 formation energies to 0.02 eV on average (0.7% of their mean size), and 99 levels to under 0.01 eV (0.3% of the gap). In 59 cases from across this kind, a search with three times the starts found an HSE06 state that was over 0.1 eV lower (4% of a typical gap) at 10 of 195 charges, by up to 0.85 eV, though at none in a Mo or W dichalcogenide.", "definitions": "A defect counts as named while its guests stay near their sites and no other atom leaves its own by most of a bond. Other defects of the same atoms, such as swaps, weren't searched in full. Charge transition levels are thermodynamic, between the lowest shapes and spins found at each charge, and include the weakly screened energy of charging a sheet in vacuum. Of the band gaps, only the screened hybrid's and G₀W₀'s have that energy too, so a level just beyond another method's edge (a negative depth) can be inside a free sheet's gap. The screened hybrid's depths can be a few tenths of an eV too large, as its gap is mostly wider than G₀W₀'s and lacks spin–orbit coupling. A substrate or a dielectric would narrow the gap, and make donors and acceptors shallower. A carrier spreads over the cell if its mean weight on the outer half of the atoms is over 60% of that on all. A charge that is only such a carrier isn't counted, and a method that doesn't hold a charge has no value for its levels. A defect that is positive at mid-gap acts as a donor, and one that is negative as an acceptor, while a neutral one may still be a deep trap. There two charges are given where a level lies within 0.1 eV, and a neutral defect's spread carrier counts as given up. The screening length is 2π times the in-plane polarisability. One-electron levels are Kohn–Sham eigenvalues above that method's valence band, aligned by the far atoms with no charge correction. They're among the ten bands on either side of the last filled one, less those that spread over the cell. Without spin or spin–orbit coupling each holds two electrons. HSE06's solid reservoirs have r²SCAN+rVV10's cells, which are scaled to its own minimum unless they hold layers, chains or molecules. In a limit that is rich in one of the host's elements, the monolayer sets the other's, and no further compound is considered. A method in which the monolayer is unstable against its elements has no such limits. Heights count from the bent sheet, and nearest atoms are in Å from the defect's middle, with z along the normal. Moments are Hirshfeld's. A small v is a vacancy.", "notes": ["At the charge +2, r²SCAN+rVV10 didn't hold a further hole at the defect.", "At the charge +1, HSE06 didn't hold a further hole at the defect.", "At the charge -1, r²SCAN+rVV10 didn't hold a further electron at the defect.", "At the charge -2, r²SCAN+rVV10 didn't hold a further electron at the defect."], "host_values": {"vacuum": "Energies count from the mean of the two faces' vacuum levels. In HSE06 that of the S face, at positive z, lies 0.74 eV above the Se face's.", "lattice_constants_Å": {"HSE06": [3.222], "r²SCAN+rVV10": [3.234], "rev-vdW-DF2": [3.238]}, "bonds_in_HSE06_Å": {"W–S": [2.41], "W–Se": [2.52]}, "band_gap_eV": {"HSE06": 2.24, "screened hybrid": 2.76, "r²SCAN+rVV10": 1.85, "rev-vdW-DF2": 1.74, "r²SCAN+rVV10 with spin–orbit coupling": 1.58, "G₀W₀ from r²SCAN, on HSE06's structure": 2.54}, "valence_band_from_the_vacuum_eV": {"HSE06": -5.82, "screened hybrid": -6.12, "r²SCAN+rVV10": -5.67, "rev-vdW-DF2": -5.64, "r²SCAN+rVV10 with spin–orbit coupling": -5.43}, "static_screening_length_in_r²SCAN+rVV10_Å": 41.2, "formation_energy_eV_per_formula_unit": {"HSE06": -2.31, "r²SCAN+rVV10": -2.05, "rev-vdW-DF2": -1.95}}, "formation_energy_when_neutral_eV": {"from solid Te (P3_121) and α-S": {"HSE06": 1.11, "r²SCAN+rVV10": 1.2, "rev-vdW-DF2": 1.18}}, "charge_with_the_Fermi_level_at_mid_gap": {"HSE06": "0", "screened hybrid": "0", "r²SCAN+rVV10": "0", "rev-vdW-DF2": "0"}, "charges_stable_within_the_gap": {"HSE06": [0], "screened hybrid": [0]}, "charge_transition_levels": [], "agreement_of_the_methods": "HSE06, r²SCAN+rVV10 and rev-vdW-DF2 agree on the sign of the formation energy from the elements, and span 0.09 eV, or 7% of the largest. HSE06, screened hybrid, r²SCAN+rVV10 and rev-vdW-DF2 agree on its charge at mid-gap.", "states": [{"charge": 0, "method": "HSE06", "net_spin_μB": 0, "structure": "One Te lies 0.43 Å outwards from a site of S, with 3 W at 2.71 Å.", "Bader_charges_e": ["Te -0.20"], "one_electron_levels_in_the_gap_eV": {"HSE06": [], "r²SCAN+rVV10 with spin–orbit coupling": []}, "nearest_atoms": ["Te 0.00 0.00 2.10", "W 0.00 -1.91 0.18", "W -1.65 0.95 0.18", "W 1.65 0.95 0.18", "Se 0.00 0.00 -1.45", "S 1.64 -2.84 1.66", "S 3.28 0.00 1.66", "S -3.28 -0.01 1.66", "S -1.64 -2.84 1.66", "S -1.64 2.84 1.66", "S 1.64 2.84 1.66"]}], "run_times": ["r²SCAN+rVV10 single point in our DFT code (48 atoms): 16 s on 4 vCPUs (AMD EPYC).", "r²SCAN+rVV10 rough relaxations of the search, up to eight in turn, in our DFT code, 15 runs (48 atoms): 49 to 1,139 s each on 4 vCPUs (AMD EPYC 9755).", "relaxations with a learned potential, and not DFT (48 atoms): 6 s on one shared H100.", "relaxations with the learned potential PET-MAD, and not DFT (48 atoms): 99 s on 16 vCPUs (Intel Xeon).", "r²SCAN+rVV10 single point in our DFT code, 3 runs (108 atoms): 33 to 69 s each on 16 vCPUs (AMD EPYC, Intel Xeon 6975P-C).", "r²SCAN+rVV10 relaxation in our DFT code, 7 runs (108 atoms): 84 to 385 s each on 16 vCPUs (AMD EPYC 9755, Intel Xeon 6975P-C, Intel Xeon Platinum 8124M, Intel Xeon Platinum 8259CL).", "HSE06 single point in our DFT code (108 atoms): 14 s on one H200.", "HSE06 relaxation in our DFT code, 2 runs (108 atoms): 12 to 18 s each on one H100.", "HSE06 search for a lower electronic state in our DFT code (108 atoms): 44 s on one H100.", "r²SCAN+rVV10 search for a lower electronic state in our DFT code (108 atoms): 450 s on 16 vCPUs (Intel Xeon 6975P-C).", "screened hybrid single point in our DFT code (108 atoms): 34 s on one H200.", "screened hybrid single point with a search for a lower electronic state in our DFT code (108 atoms): 36 s on one H100.", "rev-vdW-DF2 single point in our DFT code (108 atoms): 26 s on 16 vCPUs (AMD EPYC).", "rev-vdW-DF2 relaxation with a search for a lower electronic state in our DFT code (108 atoms): 92 s on 16 vCPUs (Intel Xeon 6975P-C).", "r²SCAN+rVV10 spin–orbit single point in our DFT code (108 atoms): 15 s on one H200.", "r²SCAN+rVV10 spin–orbit single point with a search for a lower electronic state in our DFT code (108 atoms): 18 s on one H100."]}